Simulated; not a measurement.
{"formula": "TbCrO3", "space_group": "Pnma", "property": "phonon spectrum", "method": {"name": "harmonic phonons by finite displacements in r²SCAN+U", "program": "Our DFT code for the forces and phonopy 4.13 for the interpolation, with our own scripts for the force constants and sums", "known_error": "In our tests of r²SCAN on magnetic insulators, mostly with a U, the highest optical frequency at Γ, without any longitudinal shift, was typically 1% from the measured one and at worst 35% (17 crystals), and the entropy, which lacks the spins' part, up to 22% too low (4)."}, "notes": ["The force constants are from frozen waves at 8 distinct wavevectors, on a superlattice that is at least 10 Å across.", "The LO–TO splitting is from Born charges and ε∞ found by perturbation theory in our DFT code with PBEsol+U, on the crystal as relaxed in PBEsol+U, with a U of 2.8 eV on Cr, so the longitudinal modes and the highest frequency are less sure than the rest.", "The sums over the modes are given whether or not the crystal survives to each temperature, and leave out anharmonicity, thermal expansion and the spins' part.", "The sums also lack the part of the 4f electrons that are held in the core.", "An instability between the calculated wavevectors could be missed, as could a weak one to a uniform strain.", "The Debye temperature is that of a Debye spectrum with the same mean frequency, and can lie far from the usual one, which rests on the sound waves.", "The dispersion's lines are in the reciprocal axes of the conventional cell, and run from Γ up to the wave that doubles the primitive cell. A point with * is interpolated, which is least sure for the lowest branches, and can make a real mode imaginary. At ζ = 0 the longitudinal modes have their shift for that direction.", "Wavevectors q are in the reciprocal axes of the conventional cell.", "Our tests of these vibrations against measurement had no crystal with a partly filled 4f shell in the core.", "The remaining notes are on the crystal's structure and ground state.", "Tb is calculated as trivalent, with its 4f electrons held in the core, so their moment and levels are left out. Its PAW file is pslibrary's, regenerated with an added f projector that was set by agreement with VASP.", "Tb's filled 4f level can really lie above the anions' bands, and narrow the gap greatly.", "In our tests on oxides, the gap in r²SCAN with a U missed measured ones by 0.5 eV on average, and was about as often too wide as too narrow.", "r²SCAN+U can choose the wrong magnetic order, or give one to a crystal that really has none."], "values": {"has_imaginary_modes": false, "highest_frequency_cm-1": 711, "optical_frequencies_at_gamma_cm-1": [92, 111, 113, 124, 134, 136, 141, 152, 165, 179, 185, 189, 206, 210, 253, 258, 269, 288, 305, 312, 322, 327, 328, 335, 339, 355, 368, 372, 376, 377, 380, 400, 404, 413, 422, 430, 448, 466, 477, 485, 487, 491, 518, 527, 539, 540, 543, 558, 560, 563, 565, 566, 567, 572, 679, 687, 709], "frequencies_at_zone_boundary_cm-1": {"q = (0, 1/2, 0)": [71, 71, 80, 80, 111, 111, 118, 118, 140, 140, 151, 151, 184, 184, 205, 205, 246, 246, 268, 268, 294, 294, 310, 310, 322, 322, 338, 338, 367, 367, 370, 370, 389, 389, 399, 399, 411, 411, 448, 448, 484, 484, 488, 488, 526, 526, 533, 533, 534, 534, 554, 554, 565, 565, 570, 570, 697, 697, 703, 703], "q = (1/2, 0, 1/2)": [81, 81, 98, 98, 106, 106, 109, 109, 127, 127, 164, 164, 198, 198, 221, 221, 257, 257, 259, 259, 267, 267, 288, 288, 302, 302, 330, 330, 351, 351, 392, 392, 393, 393, 413, 413, 434, 434, 435, 435, 468, 468, 470, 470, 527, 527, 541, 541, 541, 541, 564, 564, 570, 570, 580, 580, 670, 670, 696, 696], "q = (1/2, 1/2, 1/2)": [89, 89, 89, 89, 105, 105, 105, 105, 142, 142, 142, 142, 235, 235, 235, 235, 253, 253, 253, 253, 267, 267, 267, 267, 315, 315, 315, 315, 368, 368, 368, 368, 411, 411, 411, 411, 431, 431, 431, 431, 468, 468, 468, 468, 533, 533, 533, 533, 559, 559, 559, 559, 573, 573, 573, 573, 691, 691, 691, 691], "q = (1/2, 1/2, 0)": [90, 90, 90, 90, 107, 107, 107, 107, 141, 141, 141, 141, 231, 231, 231, 231, 258, 258, 258, 258, 284, 284, 284, 284, 310, 310, 310, 310, 368, 368, 368, 368, 394, 394, 394, 394, 442, 442, 442, 442, 472, 472, 472, 472, 541, 541, 541, 541, 559, 559, 559, 559, 567, 567, 567, 567, 705, 705, 705, 705], "q = (0, 0, 1/2)": [91, 91, 96, 96, 101, 101, 119, 119, 125, 125, 148, 148, 196, 196, 238, 238, 256, 256, 258, 258, 274, 274, 294, 294, 311, 311, 334, 334, 350, 350, 366, 366, 396, 396, 409, 409, 424, 424, 444, 444, 461, 461, 481, 481, 532, 532, 546, 546, 559, 559, 562, 562, 565, 565, 575, 575, 689, 689, 704, 704], "q = (1/2, 0, 0)": [94, 94, 94, 94, 114, 114, 123, 123, 131, 131, 134, 134, 188, 188, 243, 243, 245, 245, 262, 262, 288, 288, 293, 293, 315, 315, 320, 320, 347, 347, 373, 373, 392, 392, 416, 416, 417, 417, 463, 463, 463, 463, 478, 478, 534, 534, 551, 551, 554, 554, 561, 561, 565, 565, 566, 566, 696, 696, 701, 701], "q = (0, 1/2, 1/2)": [95, 95, 104, 104, 108, 108, 114, 114, 123, 123, 134, 134, 225, 225, 231, 231, 258, 258, 269, 269, 275, 275, 284, 284, 307, 307, 325, 325, 360, 360, 361, 361, 395, 395, 396, 396, 430, 430, 445, 445, 471, 471, 473, 473, 533, 533, 540, 540, 560, 560, 561, 561, 568, 568, 581, 581, 700, 700, 705, 705]}, "dispersion_cm-1": {"(ζ, 0, 0)": {"ζ = 0": [0, 0, 0, 92, 111, 113, 125, 134, 136, 141, 152, 165, 179, 185, 189, 206, 231, 253, 258, 269, 291, 305, 312, 323, 327, 328, 335, 339, 355, 368, 372, 376, 378, 380, 400, 413, 422, 430, 448, 449, 466, 477, 487, 491, 510, 518, 527, 539, 540, 558, 560, 562, 563, 566, 567, 572, 679, 687, 690, 709], "ζ = 1/4*": [56, 57, 84, 96, 111, 114, 124, 128, 133, 138, 138, 153, 179, 199, 204, 229, 230, 243, 262, 263, 292, 298, 306, 311, 319, 320, 333, 339, 342, 366, 368, 373, 384, 386, 406, 410, 419, 425, 452, 459, 468, 473, 481, 484, 518, 525, 541, 542, 551, 559, 559, 559, 563, 563, 568, 573, 685, 692, 693, 709], "ζ = 1/2": [94, 94, 94, 94, 114, 114, 123, 123, 131, 131, 134, 134, 188, 188, 243, 243, 245, 245, 262, 262, 288, 288, 293, 293, 315, 315, 320, 320, 347, 347, 373, 373, 392, 392, 416, 416, 417, 417, 463, 463, 463, 463, 478, 478, 534, 534, 551, 551, 554, 554, 561, 561, 565, 565, 566, 566, 696, 696, 701, 701]}, "(0, ζ, 0)": {"ζ = 0": [0, 0, 0, 92, 111, 113, 124, 134, 136, 141, 152, 165, 185, 189, 205, 210, 220, 253, 258, 269, 288, 305, 312, 322, 327, 328, 335, 339, 366, 372, 376, 377, 377, 380, 400, 404, 413, 422, 430, 466, 477, 485, 487, 491, 494, 518, 527, 539, 540, 543, 558, 560, 565, 566, 567, 572, 679, 687, 691, 709], "ζ = 1/4*": [38, 43, 71, 91, 105, 109, 119, 127, 137, 143, 150, 160, 184, 188, 204, 209, 228, 254, 268, 275, 280, 294, 308, 320, 326, 327, 331, 348, 366, 367, 370, 374, 381, 386, 398, 406, 413, 414, 435, 459, 482, 485, 485, 490, 508, 520, 529, 535, 540, 544, 555, 562, 562, 563, 567, 572, 688, 692, 695, 708], "ζ = 1/2": [71, 71, 80, 80, 111, 111, 118, 118, 140, 140, 151, 151, 184, 184, 205, 205, 246, 246, 268, 268, 294, 294, 310, 310, 322, 322, 338, 338, 367, 367, 370, 370, 389, 389, 399, 399, 411, 411, 448, 448, 484, 484, 488, 488, 526, 526, 533, 533, 534, 534, 554, 554, 565, 565, 570, 570, 697, 697, 703, 703]}, "(0, 0, ζ)": {"ζ = 0": [0, 0, 0, 92, 111, 113, 124, 134, 137, 141, 152, 165, 179, 189, 206, 210, 223, 253, 258, 269, 288, 305, 312, 322, 327, 329, 339, 348, 355, 368, 372, 377, 380, 381, 400, 404, 413, 427, 430, 448, 477, 485, 487, 491, 516, 527, 532, 539, 540, 543, 558, 560, 563, 565, 567, 572, 679, 681, 687, 709], "ζ = 1/4*": [52, 58, 94, 96, 99, 116, 123, 128, 129, 133, 135, 160, 181, 213, 220, 224, 224, 236, 252, 268, 282, 309, 313, 316, 316, 317, 320, 351, 357, 362, 364, 374, 383, 389, 403, 407, 419, 421, 441, 442, 472, 474, 480, 485, 522, 533, 541, 545, 546, 554, 558, 561, 562, 571, 571, 572, 685, 687, 689, 710], "ζ = 1/2": [91, 91, 96, 96, 101, 101, 119, 119, 125, 125, 148, 148, 196, 196, 238, 238, 256, 256, 258, 258, 274, 274, 294, 294, 311, 311, 334, 334, 350, 350, 366, 366, 396, 396, 409, 409, 424, 424, 444, 444, 461, 461, 481, 481, 532, 532, 546, 546, 559, 559, 562, 562, 565, 565, 575, 575, 689, 689, 704, 704]}}, "density_of_states": {"bin_width_cm-1": 40, "percent_of_modes": [0, 1, 11, 7, 1, 6, 8, 9, 5, 9, 7, 8, 1, 11, 9, 0, 0, 6]}, "mean_frequency_cm-1": 363, "mean_frequency_by_element_cm-1": {"Tb": 137, "Cr": 330, "O": 449}, "debye_temperature_of_the_mean_frequency_K": 697, "widest_gap_cm-1": 89, "branch_groups": [{"branches": 12, "range_cm-1": [0, 165], "kinetic_energy_percent": {"Tb": 87}}, {"branches": 44, "range_cm-1": [179, 581], "kinetic_energy_percent": {"O": 71, "Cr": 25}}, {"branches": 4, "range_cm-1": [670, 711], "kinetic_energy_percent": {"O": 93}}], "zero_point_energy_meV_per_atom": 67.5, "vibrational_free_energy_meV_per_atom": {"50 K": 67, "100 K": 66, "200 K": 58, "298 K": 43, "600 K": -40, "1000 K": -205}, "vibrational_entropy_J_per_K_mol_atoms": {"50 K": 1.1, "100 K": 4.2, "200 K": 11.6, "298 K": 18.3, "600 K": 33.3, "1000 K": 45.4}, "isochoric_heat_capacity_J_per_K_mol_atoms": {"50 K": 2.5, "100 K": 7.0, "200 K": 14.7, "298 K": 19.0, "600 K": 23.1, "1000 K": 24.3}, "isochoric_specific_heat_at_298_K_J_per_g_K": 0.366, "mean_on_site_force_constant_N_per_m": {"Tb": 230, "Cr": 378, "O": 210}, "rms_displacement_along_one_axis_at_298_K_Å": {"Tb": 0.062, "Cr": 0.052, "O": 0.07}, "rms_displacement_along_one_axis_at_0_K_Å": {"Tb": 0.03, "Cr": 0.034, "O": 0.052}, "rms_displacement_by_axis_at_298_K_Å": {"Tb": {"a": 0.059, "b": 0.063, "c": 0.064}, "Cr": {"a": 0.052, "b": 0.052, "c": 0.053}, "O": {"a": 0.069, "b": 0.072, "c": 0.07}}}, "structure": {"cell": {"a": 5.535, "b": 7.563, "c": 5.259}, "sites": [["Tb", "4c", 0.0659, 0.25, 0.4825], ["Cr", "4a", 0, 0, 0], ["O", "4c", 0.4669, 0.25, 0.6031], ["O", "8d", 0.1996, 0.553, 0.6953]], "relaxed_in": "r²SCAN+U (U = 1 eV on Cr)", "starting_structure": "a calculated one from the Materials Project"}, "ground_state": {"method": "r²SCAN+U", "program": "our DFT code", "energy_above_hull_meV_per_atom": 0, "magnetic_order_without_4f_moments": "antiferromagnetic"}, "notes_on_the_results": {"notes": ["The optical frequencies at Γ are without the shift of the longitudinal modes, which takes none above the highest.", "The zone's boundary is listed only where a wave doubles the cell. The softest mode there has 72% of its kinetic energy on Tb, 14% on O and 14% on Cr, and moves the atoms mostly along c. Tb moves furthest.", "The forces are those of its calculated antiferromagnetic order at 0 K."]}, "run_times": {"this_property": ["Our DFT code, r²SCAN+U single point, 81 runs (spin-polarised): from 15 s (20 atoms, 96 k-points) to 76 s (40 atoms, 48 k-points) on 16 vCPUs (AMD EPYC), summing to 71 min.", "Our DFT code, PBEsol+U single point (20 atoms, 54 k-points, spin-polarised): 34 s on 4 vCPUs (AMD EPYC).", "Our DFT code, PBEsol+U single point (20 atoms, 200 k-points, spin-polarised): 18 s on 16 vCPUs (AMD EPYC).", "Our DFT code, PBEsol+U relaxation (20 atoms, 54 k-points, spin-polarised, 6 steps): 45 s on 16 vCPUs (AMD EPYC).", "Our DFT code, PBEsol+U single point with band energies, 2 runs (20 atoms, 200 k-points, spin-polarised): 24 s (bands at 51 k-points) and 35 s (bands at 101 k-points) on 16 vCPUs (AMD EPYC).", "Our DFT code, PBEsol+U DFPT permittivity and Born charges with their ground state (20 atoms, 72 k-points, 288-point k-mesh for the field's response in a reduced basis, spin-polarised): 4.3 min on 16 vCPUs (AMD EPYC).", "phonopy, phonon spectrum and thermal properties from given force constants (20 atoms): 3 s on 4 vCPUs (AMD EPYC).", "phonopy, phonon density of states from given force constants (20 atoms): 2 s on 4 vCPUs (AMD EPYC).", "phonopy, phonon dispersion from given force constants (20 atoms): 2 s on 4 vCPUs (AMD EPYC).", "Together these used 21 vCPU-hours."]}}